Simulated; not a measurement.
{"formula": "Hg3AsS4Cl", "space_group": "P6_3mc", "property": "relaxed structure and ground state", "method": {"name": "revPBE+D3", "program": "dft", "in_general": "The crystal is relaxed with density functional theory in a plane-wave PAW code, using revPBE+D3, with spin. That is revPBE, a GGA functional, with the D3(BJ) correction for dispersion forces. DFT starts from a learned potential's guess (PET-MAD or PET-OMat) where that lies near the starting structure, and from the starting structure too where the guess goes far. A few collinear magnetic orders are tried wherever a moment survives, and the relaxation keeps the starting symmetry unless such an order lowers it. All this is at 0 K, for perfectly ordered crystals, without zero-point energy, spin–orbit coupling or a Hubbard U."}, "structure": {"cell": {"a": 7.513, "c": 8.616}, "sites": [["Hg", "6c", 0.4963, 0.5037, 0], ["As", "2a", 0, 0, 0.027], ["S", "2b", "1/3", "2/3", 0.1478], ["S", "6c", 0.1473, 0.8527, 0.3791], ["Cl", "2b", "1/3", "2/3", 0.7207]], "relaxed_in": "revPBE+D3", "starting_structure": "a measured one from the Crystallography Open Database", "before_relaxation": {"space_group": "P6_3mc", "cell": {"a": 7.431, "c": 9.003}, "sites": [["Hg", "6c", 0.4959, 0.5041, 0], ["As", "2a", 0, 0, 0.0227], ["S", "2b", "1/3", "2/3", 0.1387], ["S", "6c", 0.1486, 0.8514, 0.3859], ["Cl", "2b", "1/3", "2/3", 0.7193]]}}, "values": {"volume_Å3_per_atom": 23.4, "density_g_per_cm3": 6.63, "formation_energy_eV_per_atom": -0.273, "band_gap_eV": 1.36, "least_direct_gap_eV": 1.87, "magnetic_order": "none"}, "measured": ["Measured at an unlisted temperature: a = 7.431 Å and c = 9.003 Å (Inorganic Chemistry, 2000; COD 4321633). The relaxed volume is 2.2% smaller. In the measured cell, the relaxed fractional coordinates put every atom within 0.09 Å of its measured place."], "notes_on_the_results": {"notes": ["Relaxed Hg₃AsS₄Cl: space group P6_3mc, 18 atoms in the primitive cell, 23.40 Å³ per atom, 6.63 g/cm³", "Neighbours: Hg has 3 S (1 at 2.47 and 2 at 2.55 Å) and 2 Cl at 2.92 and 3.21 Å. As has 3 S at 2.30 Å [AsS₃ trigonal pyramid]. S1 has 3 Hg at 2.47 Å. S2 has 1 As at 2.30 Å and 2 Hg at 2.55 Å. Cl has 6 Hg (3 at 2.92 and 3 at 3.21 Å). The shortest Hg–Hg distance is 3.67 Å.", "Formation energy: −0.273 eV per atom, from bcc Hg (space group Im-3m; revPBE+D3 puts this form 12 meV per atom lower than α-Hg), grey As (space group R-3m), orthorhombic S₈ (space group Fddd) and Cl₂ molecules.", "Magnetism: no moments survive from a start with parallel spins.", "Band gap (revPBE+D3): 1.36 eV, indirect, from K to a point near k = (0, 0, 0.3). The least direct gap is 1.87 eV, at a point near k = (0, 0, 0.3). Here k is in the reciprocal axes of the conventional cell."]}, "run_times": {"this_calculation": ["The learned potential PET-MAD, first guess at the structure, which DFT may not use (18 atoms): 10 s on 4 vCPUs (AMD EPYC).", "revPBE+D3 single point (18 atoms, 3×3×3 k-mesh, spin-polarised): 15 s on 4 vCPUs (AMD EPYC).", "revPBE+D3 relaxation (18 atoms, 3×3×3 k-mesh, 7 steps): 17 s on 4 vCPUs (AMD EPYC).", "revPBE+D3 relaxation (18 atoms, 5×5×5 k-mesh, 2 steps): 7 s on 16 vCPUs (AMD EPYC).", "revPBE+D3 single point with band energies, 3 runs (18 atoms, 3×3×3 k-mesh): from 13 s (bands at 17 k-points) to 37 s (bands at 34 k-points) on 4 vCPUs (AMD EPYC), summing to 80 s.", "s-dftd3, D3 dispersion energies at several volumes (18 atoms): 1 s on 4 vCPUs (AMD EPYC).", "Together these used 10 vCPU-minutes."]}}